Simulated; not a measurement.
{"formula": "Tl2PbZrS4", "space_group": "C2/c", "property": "relaxed structure and formation energy", "method": {"name": "r²SCAN+rVV10", "program": "dft", "known_error": "On compounds with a large volume per atom in our tests, it missed measured formation enthalpies by 0.06 eV per atom and volumes by 1.7% on average. Its competing phases and elements may have used any of our builds. Put on one zero, their energies agreed within 0.13 meV per atom in nine of ten, but about one magnetic run in fifty ended in another state."}, "notes": ["A learned potential took the relaxation's first steps, and DFT finished it. No distortion of lower symmetry was looked for, except any that an order of spins or orbitals brings, so the crystal may be unstable against one.", "The values with spin–orbit coupling rest on a further run, with no atom moved. All the others leave it out. In our tests on four compounds of Pb, formation energies lay 0.12 eV per atom below measured enthalpies on average without the coupling, and 0.03 below with it.", "The hull is built from a list of measured and predicted phases of these elements, in the same method. Most of those were relaxed by a learned potential and then loosely by DFT, which in a few left the potential's cell as it was.", "In our tests the cohesive energies of 22 transition metals missed by 0.4 eV per atom on average, and a compound carries its elements' errors in proportion.", "Without spin–orbit coupling, which lowers free atoms of Tl, Pb, Bi and Po, the cohesive energy is too high.", "A label such as S1 counts that element's sites, in the structure's order.", "Our list of phases has no other structure of this formula, so none was compared.", "Without spin–orbit coupling, the gap in r²SCAN+rVV10 of a compound of Pb, Bi or Po can be far wider than the real one, as it is in PbTe and Bi₂Te₃.", "With spin–orbit coupling a gap in r²SCAN+rVV10 is usually too narrow, so it needn't be nearer the real one than the gap without."], "values": {"formation_energy_eV_per_atom": -1.061, "energy_above_hull_meV_per_atom": 0, "cohesive_energy_eV_per_atom": 4.32, "band_gap_eV": 1.11, "gap_is_direct": false, "least_direct_gap_eV": 1.81, "density_g_per_cm3": 6.83, "volume_Å3_per_atom": 25.4, "magnetic_order": "none", "formation_energy_with_spin_orbit_eV_per_atom": -0.993, "band_gap_with_spin_orbit_eV": 0.88, "least_direct_gap_with_spin_orbit_eV": 1.73, "dimensions_of_bonding": 3, "is_polar": false, "nearest_neighbours_Å": {"Zr–S": 2.54, "Pb–S": 2.92, "Tl–S": 3.04}, "neighbours": {"Tl": "6 S at 3.04 to 3.32 Å and 1 Tl at 3.76 Å [TlS₆ octahedron, angles 70 to 109°]", "Pb": "6 S (2 at 2.92, 2 at 2.94 and 2 at 2.95 Å) [PbS₆ octahedron, angles 76 to 103°]", "Zr": "6 S (2 at 2.54, 2 at 2.59 and 2 at 2.64 Å) [ZrS₆ octahedron, angles 82 to 94°]", "S1": "2 Zr at 2.59 and 2.64 Å (98° apart), 1 Pb at 2.92 Å and 3 Tl (1 at 3.11, 1 at 3.24 and 1 at 3.26 Å)", "S2": "1 Zr at 2.54 Å, 2 Pb at 2.94 and 2.95 Å and 3 Tl (1 at 3.04, 1 at 3.10 and 1 at 3.32 Å)"}, "shortest_distances_of_other_pairs_Å": {"Zr–Zr": 3.94, "Pb–Pb": 3.95, "Pb–Zr": 3.98}, "lowest_mixture_of_other_formulas": [{"formula": "Tl2ZrS3", "space_group": "P2_1/m", "share_of_atoms": 0.75, "formation_energy_eV_per_atom": -1.178, "structure_is_from": "the Materials Project"}, {"formula": "PbS", "space_group": "Fm-3m", "share_of_atoms": 0.25, "formation_energy_eV_per_atom": -0.671, "structure_is_from": "the Materials Project"}], "energy_above_that_mixture_meV_per_atom": -10}, "measured": ["Measured at an unlisted temperature: a = 15.455 Å, b = 8.214 Å, c = 6.751 Å and β = 109.09° (Sankar et al., Inorganic Chemistry, 2013; COD 4337049). The relaxed volume is 0.4% larger. In the measured cell, the relaxed fractional coordinates put every atom within 0.01 Å of its measured place.", "Measured: volume 25.31 Å³/atom (296 K, diffraction)."], "structure": {"cell": {"a": 15.431, "b": 8.226, "c": 6.776, "beta": 109.09}, "sites": [["Tl", "8f", 0.2492, 0.1257, 0.2324], ["Pb", "4e", 0, 0.8767, 0.25], ["Zr", "4e", 0, 0.3778, 0.25], ["S", "8f", 0.0971, 0.396, 0.0024], ["S", "8f", 0.107, 0.1606, 0.4651]], "relaxed_in": "r²SCAN+rVV10", "before_relaxation": {"source": "a measured one from the Crystallography Open Database", "space_group": "C2/c", "cell": {"a": 15.455, "b": 8.214, "c": 6.751, "beta": 109.09}, "sites": [["Tl", "8f", 0.2492, 0.1254, 0.2323], ["Pb", "4e", 0, 0.8762, 0.25], ["Zr", "4e", 0, 0.3774, 0.25], ["S", "8f", 0.0966, 0.3958, 0.0016], ["S", "8f", 0.1066, 0.1609, 0.4641]]}}, "notes_on_the_results": {"notes": ["Through its 6 S, Tl shares edges with 6 Tl, 3 Pb and 3 Zr, and corners with 3 Pb and 3 Zr. Through its 6 S, Pb shares edges with 6 Tl, 2 Pb and 4 Zr, and corners with 6 Tl. Through its 6 S, Zr shares edges with 6 Tl, 4 Pb and 2 Zr, and corners with 6 Tl.", "The formation energy is relative to hcp Tl, fcc Pb, ω-Zr (lower in r²SCAN+rVV10 than its usual form) and orthorhombic S₈.", "The relaxed crystal is itself among the listed phases, one from the Materials Project, and the Materials Project or the COD lists a sample in its space group.", "No moments survive from a start with parallel spins.", "The band gap is indirect, from the zone-boundary point k = (1, 0, 0) to Γ. The least direct gap lies at the zone-boundary point k = (1, 0, 0). Here k is in the reciprocal axes of the conventional cell."]}, "run_times": {"relaxation_and_ground_state": ["r²SCAN+rVV10 single point, 2 runs (16 atoms, 24 k-points): 7 s and 14 s (spin-polarised) on 4 vCPUs (AMD EPYC).", "r²SCAN+rVV10 relaxation, 2 runs (16 atoms): 12 s (120 k-points, 4 steps) and 15 s (24 k-points, 8 steps) on 16 vCPUs (AMD EPYC).", "r²SCAN+rVV10 single point with band energies, 2 runs (16 atoms, 24 k-points): 7 s (bands at 22 k-points) and 15 s (bands at 76 k-points) on 16 vCPUs (AMD EPYC).", "r²SCAN+rVV10 single point with band energies (16 atoms, 24 k-points, bands at 11 k-points): 10 s on 4 vCPUs (AMD EPYC).", "r²SCAN+rVV10+SOC single point with band energies, 2 runs (16 atoms, 24 k-points): 17 s (bands at 10 k-points) and 24 s (with a search for the band edges over many further k-points) on 16 vCPUs (AMD EPYC).", "Together these used 26 vCPU-minutes."]}}